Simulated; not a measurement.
{"material": "amorphous Ta₈₆Ge₁₄ oxide", "family": "optical oxide films and glasses", "design": {"base": "Ta", "second": "Ge", "second_percent": 14, "third": null, "third_percent": 0, "fourth": null, "fourth_percent": 0}, "nominal_atomic_percent": {"Ge": 4.08, "O": 70.85, "Ta": 25.07}, "method": "The learned potential PET-MAD-S 1.6 cooled 6 melts of about 100 atoms (starting temperature 4000 to 4400 K) at 88 to 98 K/ps, with its pressure corrected to DFT's, to 45% of their starting temperature, and then to 300 K in a few ps. r²SCAN+rVV10 then relaxed each glass's atoms and volume at 0 K. Springs kept the hot anions from pairing. So fast a quench leaves more disorder than a real glass has, and the composition may really crystallise or unmix. VASP then calculated the cells in r²SCAN+rVV10 at one k-point, without spin. A cell counts as relaxed if no force is over 0.15 eV/Å. A learned potential proposes how the ions follow a strain or a field, and directions in which it slides are pinned. That can leave one cell's modulus a fifth too high. The moduli are Voigt's averages, an upper bound. Neighbours are counted within 1.32 times the cation's usual distance to its three nearest anions, and their means are over the cations. The mean bond length averages each kind of bond's median. The formation energy is from the elements' crystals and molecules, whose runs had their own cutoff and k-meshes, with no correction. The electrons' responses are plain r²SCAN's. The spectrum is of independent electrons on a finer mesh, with the empty bands raised by HSE06's shift. Tauc's line is fitted where α is 30,000 to 200,000 per cm, and no gap is given where it ends well below the cells' lowest transitions. The index is at 633 nm, from ε∞ in a finite field, with that spectrum's dispersion.", "check_against_measurements": {"summary": "Against measurements on dense films and bulk glasses of oxides and oxynitrides, this method's mean error, and its root-mean-square error in a change, were: density 1% low and 5% (45 cases); Young's modulus 18% low and 21% (29 cases); index 1% high and 3% (34 cases); dielectric constant κ 3% low and 37% (76 cases); Tauc gap 13% low and 23% (31 cases, and 1 with no value). Over amorphous materials of all sorts, they were 1% high and 2% for 50 bond lengths, and 1% high and 13% for 53 coordination numbers. No formation energy or thermal conductivity was compared.", "properties": {"density": {"bar": "met", "least_change_taken_as_resolved": "12%"}, "Young's modulus": {"bar": "missed, with an error in a change of 21% (23% among films), against a bar of 11% and 64% for predicting no change", "least_change_taken_as_resolved": "26%"}, "refractive index": {"bar": "missed, with an error in a change of 4.1% among films, against a bar of 3.5% and 19% for predicting no change", "least_change_taken_as_resolved": "7%"}, "dielectric constant κ": {"bar": "missed, with an error in a change of 37% (45% among films), against a bar of 15% and 90% for predicting no change", "least_change_taken_as_resolved": "57%"}, "Tauc gap": {"bar": "missed, with an error in a change of 23%, against a bar of 9% and 39% for predicting no change", "least_change_taken_as_resolved": "26%"}, "mean bond length": {"bar": "missed, with an error in a change of 2.7% among films, against a bar of 2% and 22% for predicting no change", "least_change_taken_as_resolved": "4%"}, "mean coordination number": {"bar": "missed, with an error in a change of 13% (15% among films), against a bar of 10% and 69% for predicting no change", "least_change_taken_as_resolved": "17%"}}}, "density_g_per_cm3": {"mean": 6.909, "standard_error": 0.085, "cells": 6}, "youngs_modulus_gpa": {"mean": 82.872, "standard_error": 4.051, "cells": 6}, "refractive_index": {"mean": 2.015, "standard_error": 0.004, "cells": 4}, "static_dielectric_constant": {"mean": 16.133, "standard_error": 0.647, "cells": 4}, "tauc_gap_ev": {"mean": 4.768, "standard_error": 0.059, "cells": 4}, "mean_coordination": {"mean": 5.328, "standard_error": 0.053, "cells": 6}, "mean_bond_length_angstrom": {"mean": 1.924, "standard_error": 0.002, "cells": 6}, "formation_energy_ev_per_atom": {"mean": -2.857, "standard_error": 0.006, "cells": 6}, "reuss_lower_bound_on_youngs_modulus_gpa": 70.857, "neighbours": {"Ge": {"O": {"number": 4.167, "median_distance_angstrom": 1.754}}, "O": {"Ge": {"number": 0.236, "median_distance_angstrom": 1.754}, "Ta": {"number": 1.955, "median_distance_angstrom": 1.945}}, "Ta": {"O": {"number": 5.513, "median_distance_angstrom": 1.945}}}, "spectrum": {"note": "Near and below the gap it includes the defect states that so fast a quench leaves.", "photon_energy_ev": [3.8, 4.3, 4.8, 5.3, 5.8, 6.3, 6.8, 7.3, 7.8], "epsilon_2": [0.0, 0.0, 0.051, 0.823, 2.72, 4.46, 5.21, 4.898, 4.507]}, "notes_on_the_results": {"remarks": ["HSE06's highest filled and lowest empty levels at Γ, which may be a defect's, lie 4.84, 4.47, 4.93, 4.75 eV apart in the cells. It puts the six levels on each side of the gap 1.06 eV further apart, on average, than r²SCAN does.", "Tauc's line is fitted to the cells' mean r²SCAN spectrum of independent electrons, raised by that much, where α is 30,000 to 200,000 cm⁻¹. α first reaches 10,000 cm⁻¹ at 4.90 eV and 100,000 cm⁻¹ at 5.35 eV.", "The cells' own indices are 2.008, 2.025, 2.009, 2.017, and those cells' mean density is 6.777 g/cm³."]}, "run_times": ["melt and quench on the learned potential PET-MAD-S 1.6 (with VASP's single points, to correct its pressure), 6 runs (96 to 103 atoms): 6,689 to 8,883 s each on 4 vCPUs (AMD EPYC).", "r²SCAN+rVV10 relaxation in VASP, 6 runs (96 to 103 atoms): 1,375 to 3,792 s each on 16 vCPUs (AMD EPYC).", "r²SCAN response to a field in VASP, 4 runs (96 to 103 atoms): 1,722 to 3,250 s each on 16 vCPUs (AMD EPYC, Intel Xeon).", "r²SCAN response to a field in VASP (again, by damped steps, as the Born charges had missed their sum rule), 2 runs (96 to 103 atoms): 1,772 to 4,249 s each on 16 vCPUs (AMD EPYC, Intel Xeon).", "r²SCAN+rVV10 force constants in VASP, 4 runs (96 to 103 atoms): 1,149 to 1,497 s each on 16 vCPUs (AMD EPYC, Intel Xeon).", "r²SCAN+rVV10 elastic constants in VASP, 6 runs (96 to 103 atoms): 1,519 to 2,651 s each on 16 vCPUs (AMD EPYC, Intel Xeon).", "HSE06 levels in VASP, 4 runs (96 to 103 atoms): 270 to 403 s each on 16 vCPUs (AMD EPYC, Intel Xeon).", "r²SCAN optical spectrum in VASP, 4 runs (96 to 103 atoms): 629 to 1,056 s each on 16 vCPUs (AMD EPYC, Intel Xeon)."]}